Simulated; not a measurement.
{"series": "the step H in the O vacancy → the vacancy + H on a nearby anion, in a cell of charge +1, at the O vacancy of amorphous SiO₂ in a stack of amorphous La₂O₃ on amorphous SiO₂, by its depth at interface 1, amorphous La₂O₃ under amorphous SiO₂", "what_changes": "its depth, and with it the local bonds and strain, which differ from site to site", "about": "These values are gathered from the members' own records, and the series may have further members that aren't given here. A pair of members is compared in the methods that have both. The methods disagree on it if two put it in opposite orders, each by more than any stated margin, and it's otherwise too close to tell if one is within that margin. Signs are counted likewise. A percentage is null where the mean size is within the margin. Agreement between methods doesn't show that they're right.", "quantities": [{"quantity": "the barrier from the start, in eV", "methods_and_checks": ["Plane-wave PAW DFT, with waves that fade out about a cutoff of 510 eV and end at 561, the one k-point (¼, ¼, ¼) and 0.01 eV of Gaussian smearing. A learned potential proposed each route, and r²SCAN and HSE06 each relaxed its ends and its elastic band, unless a member's note says otherwise. The other hybrids are single points on HSE06's path, and the other functionals on r²SCAN's. Each member has its own lowest route, so the partner atoms can differ, as well as what the series changes. A route has a start and an end. Each is this route's own local minimum, with the reactants or the products side by side, and their lowest form can lie well under it. Against 10 measured activation energies of H₂'s reaction with dangling bonds and of the H's loss, with zero-point terms, HSE06 was 0.35 eV off on average (16% of their size). That missed our marks, but beat predicting no change between like cases. The others' mean misses were: HISS 0.36 eV (17%), r²SCAN 0.39 eV (18%). At the Si and Ge of a channel, its barriers counted from H₂ in the gas were on average 0.33 eV too low (21%), and its energies to free an H atom 0.48 eV too high (18%). Some of the measured barriers count from H₂ dissolved in the oxide, which could move that first error by 0.1 eV (6%) either way. Those are all in Si, SiGe, SiC or SiO₂, and no other material's, passivant's or step's energy was checked."], "members": [{"member": "at a depth of -0.5 Å (O64, which was bonded to two La and one Si)", "note": "In HSE06 an atom over 5 Å away moves by over 0.4 Å between the ends, so the energies may include a change in the stack itself. The two paths differ in whether La8–O195 and La16–O87 change, so some of the functionals' spread may come from that.", "HSE06": 1.26, "HISS": 1.43, "r²SCAN": 1.25}, {"member": "at a depth of 0.3 Å (O42, which was bonded to two La and one Si)", "HSE06": 1.89, "HISS": 2.11, "r²SCAN": 1.9}], "agreement": {"margin": 0.05, "all methods": {"on_each_member's_sign": {"agree": 2, "disagree": 0}, "on_each_pair's_order": {"agree": 1, "disagree": 0}}, "HISS against HSE06": {"on_each_member's_sign": {"agree": 2, "disagree": 0}, "on_each_pair's_order": {"agree": 1, "disagree": 0}, "mean_difference": 0.195, "mean_absolute_difference_as_percent_of_the_mean_size": 12.4, "mean_absolute_difference_in_changes_between_members_as_percent_of_their_mean_size": 7.9}, "r²SCAN against HSE06": {"on_each_member's_sign": {"agree": 2, "disagree": 0}, "on_each_pair's_order": {"agree": 1, "disagree": 0}, "mean_difference": 0.0, "mean_absolute_difference_as_percent_of_the_mean_size": 0.6, "mean_absolute_difference_in_changes_between_members_as_percent_of_their_mean_size": 3.2}}}, {"quantity": "the reverse barrier, in eV", "methods_and_checks": ["Plane-wave PAW DFT, with waves that fade out about a cutoff of 510 eV and end at 561, the one k-point (¼, ¼, ¼) and 0.01 eV of Gaussian smearing. A learned potential proposed each route, and r²SCAN and HSE06 each relaxed its ends and its elastic band, unless a member's note says otherwise. The other hybrids are single points on HSE06's path, and the other functionals on r²SCAN's. Each member has its own lowest route, so the partner atoms can differ, as well as what the series changes. A route has a start and an end. Each is this route's own local minimum, with the reactants or the products side by side, and their lowest form can lie well under it. Against 10 measured activation energies of H₂'s reaction with dangling bonds and of the H's loss, with zero-point terms, HSE06 was 0.35 eV off on average (16% of their size). That missed our marks, but beat predicting no change between like cases. The others' mean misses were: HISS 0.36 eV (17%), r²SCAN 0.39 eV (18%). At the Si and Ge of a channel, its barriers counted from H₂ in the gas were on average 0.33 eV too low (21%), and its energies to free an H atom 0.48 eV too high (18%). Some of the measured barriers count from H₂ dissolved in the oxide, which could move that first error by 0.1 eV (6%) either way. Those are all in Si, SiGe, SiC or SiO₂, and no other material's, passivant's or step's energy was checked."], "members": [{"member": "at a depth of -0.5 Å (O64, which was bonded to two La and one Si)", "note": "In HSE06 an atom over 5 Å away moves by over 0.4 Å between the ends, so the energies may include a change in the stack itself. The two paths differ in whether La8–O195 and La16–O87 change, so some of the functionals' spread may come from that.", "HSE06": 0.89, "HISS": 0.99, "r²SCAN": 0.66}, {"member": "at a depth of 0.3 Å (O42, which was bonded to two La and one Si)", "HSE06": 0.15, "HISS": 0.2, "r²SCAN": 0.07}], "agreement": {"margin": 0.05, "all methods": {"on_each_member's_sign": {"agree": 2, "disagree": 0}, "on_each_pair's_order": {"agree": 1, "disagree": 0}}, "HISS against HSE06": {"on_each_member's_sign": {"agree": 2, "disagree": 0}, "on_each_pair's_order": {"agree": 1, "disagree": 0}, "mean_difference": 0.075, "mean_absolute_difference_as_percent_of_the_mean_size": 14.4, "mean_absolute_difference_in_changes_between_members_as_percent_of_their_mean_size": 6.8}, "r²SCAN against HSE06": {"on_each_member's_sign": {"agree": 2, "disagree": 0}, "on_each_pair's_order": {"agree": 1, "disagree": 0}, "mean_difference": -0.155, "mean_absolute_difference_as_percent_of_the_mean_size": 29.8, "mean_absolute_difference_in_changes_between_members_as_percent_of_their_mean_size": 20.3}}}, {"quantity": "the reaction energy, in eV", "methods_and_checks": ["Plane-wave PAW DFT, with waves that fade out about a cutoff of 510 eV and end at 561, the one k-point (¼, ¼, ¼) and 0.01 eV of Gaussian smearing. A learned potential proposed each route, and r²SCAN and HSE06 each relaxed its ends and its elastic band, unless a member's note says otherwise. The other hybrids are single points on HSE06's path, and the other functionals on r²SCAN's. Each member has its own lowest route, so the partner atoms can differ, as well as what the series changes. A route has a start and an end. Each is this route's own local minimum, with the reactants or the products side by side, and their lowest form can lie well under it. Against 10 measured activation energies of H₂'s reaction with dangling bonds and of the H's loss, with zero-point terms, HSE06 was 0.35 eV off on average (16% of their size). That missed our marks, but beat predicting no change between like cases. The others' mean misses were: HISS 0.36 eV (17%), r²SCAN 0.39 eV (18%). At the Si and Ge of a channel, its barriers counted from H₂ in the gas were on average 0.33 eV too low (21%), and its energies to free an H atom 0.48 eV too high (18%). Some of the measured barriers count from H₂ dissolved in the oxide, which could move that first error by 0.1 eV (6%) either way. Those are all in Si, SiGe, SiC or SiO₂, and no other material's, passivant's or step's energy was checked."], "members": [{"member": "at a depth of -0.5 Å (O64, which was bonded to two La and one Si)", "note": "In HSE06 an atom over 5 Å away moves by over 0.4 Å between the ends, so the energies may include a change in the stack itself. The two paths differ in whether La8–O195 and La16–O87 change, so some of the functionals' spread may come from that.", "HSE06": 0.37, "HISS": 0.44, "r²SCAN": 0.59}, {"member": "at a depth of 0.3 Å (O42, which was bonded to two La and one Si)", "HSE06": 1.74, "HISS": 1.91, "r²SCAN": 1.83}], "agreement": {"margin": 0.05, "all methods": {"on_each_member's_sign": {"agree": 2, "disagree": 0}, "on_each_pair's_order": {"agree": 1, "disagree": 0}}, "HISS against HSE06": {"on_each_member's_sign": {"agree": 2, "disagree": 0}, "on_each_pair's_order": {"agree": 1, "disagree": 0}, "mean_difference": 0.12, "mean_absolute_difference_as_percent_of_the_mean_size": 11.4, "mean_absolute_difference_in_changes_between_members_as_percent_of_their_mean_size": 7.3}, "r²SCAN against HSE06": {"on_each_member's_sign": {"agree": 2, "disagree": 0}, "on_each_pair's_order": {"agree": 1, "disagree": 0}, "mean_difference": 0.155, "mean_absolute_difference_as_percent_of_the_mean_size": 14.7, "mean_absolute_difference_in_changes_between_members_as_percent_of_their_mean_size": 9.5}}}]}